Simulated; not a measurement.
{"formula": "Sr3P4", "space_group": "Fdd2", "property": "point defect", "of": {"defect": "S on P's site", "site": ["P", "16b", 0.0915, 0.1726, 0.9948]}, "method": {"name": "HSE06 supercell at one k-point, with the atoms held where r²SCAN+rVV10 left them after a search in PBEsol, and corrected for its size", "program": "VASP 6.6.1, with our DFT code for the band gap and the permittivities, and pydefect 0.10.1 for the correction", "known_error": "Twenty donors' levels were 0.13 eV from measured ones on average, but the eight deeper than 0.1 eV were 0.3 off and the worst 1.2."}, "notes": ["Only the nearest neighbours are listed, so longer bonds may be left out."], "caution": "Some of these results are doubtful; see the notes after them.", "values": {"host_band_gap_eV": 1.5, "stable_charges": [1, 0, -1], "transition_levels": [{"charges": "+1/0", "above_valence_band_eV": 0.64, "below_conduction_band_eV": 0.85}, {"charges": "0/-1", "above_valence_band_eV": 0.9, "below_conduction_band_eV": 0.6}]}, "structure": {"cell": {"a": 14.26, "b": 17.33, "c": 5.833}, "sites": [["Sr", "8a", 0, 0, 0], ["Sr", "16b", 0.0022, 0.1684, 0.5048], ["P", "16b", 0.0808, 0.4988, 1.002], ["P", "16b", 0.0915, 0.1726, 0.9948]], "relaxed_in": "r²SCAN+rVV10", "starting_structure": "a measured one from the Crystallography Open Database"}, "ground_state": {"method": "r²SCAN+rVV10", "program": "our DFT code", "energy_above_hull_meV_per_atom": 0, "magnetic_order": "none"}, "notes_on_the_results": {"notes": ["Charges from +1 to −1 were calculated, in a supercell of 56 atoms whose images lie 11.7 Å apart. There, at one mean-value k-point, away from Γ, VASP relaxed nine defect structures with PBEsol, and then, with r²SCAN+rVV10, the best at each charge that the defect held. A relaxation stops, often at its first step in the second functional, once it is predicted to gain under 4 meV more in the first or 8 meV in the second, and that gain is counted. One that runs out of steps may have up to 50 meV left. The size correction (after Kumagai and Oba) uses a static permittivity of 12.3 to 16.3 by axis. Of two sites it is on the one that is lowest at a charge of +1, by 0.93 eV in PBEsol. Its other charges were started only there, and on another site its levels may differ.", "VASP then ran HSE06 on three of the defect's structures and on the perfect cell, with the atoms held. Those are the states that were stable in r²SCAN or might become so, and the hybrid hasn't tested any other charge. The valence-band top is the perfect cell's highest level, moved by r²SCAN's step from its k-point to the true top, and the gap of 1.5 eV is HSE06's by our DFT code.", "As the Fermi level rises through the gap, the defect's charge goes from +1 to 0, then −1. (+1/0) lies 0.64 eV above the valence-band top and 0.85 eV below the conduction-band bottom. (0/−1) lies 0.90 eV above the valence-band top and 0.60 eV below the conduction-band bottom.", "Counting from the valence-band top, the study from r²SCAN+rVV10's energies, in the same gap, has (+1/0) at 0.55 eV; (0/−1) at 0.94 eV.", "At a charge of +1, it has 1 P at 2.29 Å, where P had 1 P at 2.23 Å. At a charge of 0, with one unpaired electron and 60% of the atoms' spin on two P, it has 6 Sr at 2.94 to 3.19 Å and 1 P at 3.03 Å, where P had 1 P at 2.23 Å and 4 Sr at 3.02 to 3.13 Å, and lies 0.4 Å off the site. At a charge of −1, it has 6 Sr at 2.87 to 3.20 Å and 1 P at 3.25 Å, where P had 1 P at 2.23 Å and 4 Sr at 3.02 to 3.13 Å, and lies 0.6 Å off the site.", "The remaining notes are on the crystal's structure and ground state.", "At its size, the gap in r²SCAN+rVV10 is typically 20 to 40% too narrow, by our tests, and can be under half the real one."]}, "run_times": {"this_property": ["Our DFT code, r²SCAN single point, 2 runs (14 atoms): 14 s (24 k-points) and 38 s (160 k-points) on 4 vCPUs (AMD EPYC).", "Our DFT code, r²SCAN single point with band energies (14 atoms, 24 k-points, bands at 45 k-points): 9 s on 16 vCPUs (AMD EPYC).", "Our DFT code, r²SCAN single point with band energies, 3 runs (14 atoms): from 17 s (24 k-points, bands at 15 k-points) to 23 s (24 k-points, bands at 26 k-points) on 4 vCPUs (AMD EPYC), summing to 60 s.", "Our DFT code, HSE06 single point with band energies (14 atoms, 75 k-points, bands at 4 k-points): 4.7 min on 16 vCPUs (AMD EPYC).", "Our DFT code, r²SCAN DFPT Γ-point phonons, permittivity and Born charges with their ground state (14 atoms, 81 k-points, further k-points of its own for the field's response): 76 s on 16 vCPUs (AMD EPYC).", "pydefect, finite-size charge corrections, 10 runs: 2 to 3 s each on 4 vCPUs, summing to 23 s.", "Its runs, timed or not, include those on the perfect crystal, and the semilocal search for the defect's structures."]}}